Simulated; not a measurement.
{"formula": "RuPd4Al5", "space_group": "P4/mmm", "property": "electric field gradients and quadrupole couplings", "method": {"name": "r²SCAN", "program": "our DFT code", "known_error": "In our tests on 74 crystals, 83 quadrupole couplings of various elements lay typically 10% from the measured ones, and within 25% four times in five, though small ones can be far off."}, "notes": ["The gradients are for atoms at rest. Vzz is the tensor's principal value of largest size. A coupling is the size of eQVzz/h, for the isotope's tabulated quadrupole moment Q (Stone, IAEA, INDC(NDS)-0833, 2021). A site's number counts its element's sites in the structure's order."], "caution": "Some of these results are doubtful; see the notes after them.", "structure": {"cell": {"a": 3.042, "c": 15.118}, "sites": [["Ru", "1a", 0, 0, 0], ["Pd", "2g", 0, 0, 0.1974], ["Pd", "2g", 0, 0, 0.3966], ["Al", "1d", 0.5, 0.5, 0.5], ["Al", "2h", 0.5, 0.5, 0.0917], ["Al", "2h", 0.5, 0.5, 0.2979]], "relaxed_in": "r²SCAN", "starting_structure": "a calculated one from the Alexandria database"}, "values": {"sites": {"Ru": {"Vzz_1e21_V_per_m2": 4.03, "asymmetry": 0.0, "isotope": "101Ru", "quadrupole_coupling_size_MHz": 44.8, "highest_NQR_line_MHz": 13.4}, "Pd1": {"Vzz_1e21_V_per_m2": -3.54, "asymmetry": 0.0, "isotope": "105Pd", "quadrupole_coupling_size_MHz": 56.4, "highest_NQR_line_MHz": 16.9}, "Pd2": {"Vzz_1e21_V_per_m2": null}, "Al1": {"Vzz_1e21_V_per_m2": -0.41, "asymmetry": 0.0, "Vzz_axis": "along c", "isotope": "27Al", "quadrupole_coupling_size_MHz": 1.47, "highest_NQR_line_MHz": 0.441}, "Al2": {"Vzz_1e21_V_per_m2": 0.59, "asymmetry": 0.0, "Vzz_axis": "along c (towards a neighbouring Al)", "isotope": "27Al", "quadrupole_coupling_size_MHz": 2.09, "highest_NQR_line_MHz": 0.626}, "Al3": {"Vzz_1e21_V_per_m2": 0.18, "asymmetry": 0.0, "Vzz_axis": "along c", "isotope": "27Al", "quadrupole_coupling_size_MHz": 0.636, "highest_NQR_line_MHz": 0.191}}}, "ground_state": {"method": "r²SCAN", "program": "our DFT code", "energy_above_hull_meV_per_atom": 27, "magnetic_order": "none"}, "notes_on_the_results": {"notes": ["In 10²¹ V/m², Vzz comes out as +0.25 (asymmetry 0.00) at Pd2. That isn't given as a value, since it changes much with the k-points.", "By Löwdin's projections, Al1's p orbital along the axis of Vzz holds 0.78 electrons, and the two across it 0.75 each on average; Al2's p orbital along the axis of Vzz holds 0.71 electrons, and the two across it 0.73 each on average; Al3's p orbital along the axis of Vzz holds 0.75 electrons, and the two across it 0.76 each on average. These counts move charge from anions to cations, so they compare only between sites with like neighbours, and to about 0.03 electron. In our tests an imbalance of under 0.2 electron followed the gradient poorly.", "The gradient at Pd1 is what is left of large parts that cancel. In our repeats of gradients over 0.3 × 10²¹ V/m² that passed our other checks, our DFT code's and VASP's sizes differed by over a quarter at 3 of 36 sites of Pd and 12 of 55 of Pt.", "At Ru and Pd1, a coarser mesh of k-points may change the gradient by up to a quarter, or by 0.04 × 10²¹ V/m² where it is small."]}, "run_times": {"this_property": ["Our DFT code, r²SCAN single point with electric field gradients (10 atoms, 2,888 k-points): 7 s on 16 vCPUs (AMD EPYC).", "Our DFT code, r²SCAN single point with electric field gradients (10 atoms, 1,350 k-points): 22 s on 4 vCPUs (AMD EPYC).", "Our DFT code, r²SCAN single point (10 atoms, 676 k-points): 20 s on 4 vCPUs (AMD EPYC).", "Together these used 4.7 vCPU-minutes."]}}